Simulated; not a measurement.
{"formula": "ThH2Br2", "space_group": "R-3m", "property": "one free layer's structure and bands, and the energy to peel it off the crystal", "method": {"name": "r²SCAN+rVV10, with HSE06 for the gap that is marked so", "program": "dft", "known_error": "In our tests its exfoliation energies lay within the wide scatter of measurements for three crystals and 35% under the one measurement for a fourth, the gaps of 11 monolayers were on average a fifth narrower than tunnelling spectra give on a substrate (which itself narrows them), and the ionisation energies of three dichalcogenides were within 0.15 eV of the usual values on a substrate, so that with the narrow gaps their affinities came out 0.4 to 0.6 eV too large, while wide-gap BN's ionisation energy was 1.5 eV too small. Those tests were all without HSE06."}, "notes": ["The layer's other figures leave out spin–orbit coupling.", "The shortest contact between the crystal's layers is Br–Br.", "The layer was relaxed with about 14 Å of vacuum between its images, keeping its symmetry, and wasn't tested for distortions or unstable vibrations. Its cell is converged to about 0.3% by its stress, with any steps made between relaxations in fixed cells.", "The space group and the ground state are the bulk crystal's, as are the sizes of the errors in the later notes, though their warnings about the method hold for the layer too.", "The remaining notes are on the crystal's structure and ground state.", "The gap in r²SCAN+rVV10 is typically 20 to 30% too narrow, by our tests.", "With spin–orbit coupling a gap in r²SCAN+rVV10 is usually too narrow, so it needn't be nearer the real one than the gap without."], "caution": "Some of these results are doubtful; see the notes after them.", "values": {"exfoliation_energy_meV_per_Å2": 9.6, "exfoliation_energy_meV_per_atom": 25, "exfoliation_energy_from_a_better_stacking_meV_per_Å2": 14.8, "layer_band_gap_eV": 3.39, "layer_gap_is_direct": false, "layer_least_direct_gap_eV": 3.83, "layer_valence_top_at": "M", "layer_conduction_bottom_at": "Γ", "layer_band_gap_hse06_eV": 3.82, "layer_band_gap_with_spin_orbit_eV": 3.2, "layer_ionisation_energy_eV": 7.41, "layer_electron_affinity_eV": 4.02, "layer_magnetic_order": "none", "layer_thickness_between_outermost_nuclei_Å": 4.41, "layer_strain_when_freed_percent": 0.0, "layer_spacing_in_the_crystal_Å": 8.16, "shortest_contact_between_layers_Å": 3.75}, "structure": {"free_layer": {"layer_group_in_its_standard_setting": "p-3m1", "cell": {"a": 3.852, "b": 3.852, "gamma": 120.0}, "columns": ["element", "x", "y", "height_Å"], "atoms": [["Th", 0.0, 0.0, 0.0], ["H", 0.3333, 0.6667, -0.45], ["H", 0.6667, 0.3333, 0.45], ["Br", 0.6667, 0.3333, -2.203], ["Br", 0.3333, 0.6667, 2.203]], "relaxed_in": "r²SCAN+rVV10"}, "bulk_crystal": {"cell": {"a": 3.852, "c": 24.467}, "sites": [["Th", "3a", 0, 0, 0], ["H", "6c", 0, 0, 0.3149], ["Br", "6c", 0, 0, 0.4234]], "relaxed_in": "r²SCAN+rVV10", "starting_structure": "a calculated one from the Alexandria database"}}, "ground_state": {"method": "r²SCAN+rVV10", "program": "dft", "energy_above_hull_meV_per_atom": 0, "magnetic_order": "none"}, "notes_on_the_results": {"notes": ["By an estimate from runs of rigid layers, whose atoms were then relaxed, the crystal would gain 5.2 meV/Å² by sliding its layers to another stacking.", "Where the edges lie is less sure than the gap, since other valleys may come close.", "In HSE06, by the DFT code, at the same positions and without spin–orbit coupling, the layer's gap is 3.82 eV, indirect by 0.52 eV. The crystal's gap in HSE06 is 3.72 eV.", "In the DFT code's r²SCAN+rVV10, the layer's gap is 3.20 eV with spin–orbit coupling and 3.39 eV without."]}, "run_times": {"this_property": ["r²SCAN+rVV10 single point, 22 runs (5 atoms): from 5 s (36 k-points, cell with vacuum) to 14 s (144 k-points) on 4 vCPUs (Intel Xeon), summing to 2.8 min.", "r²SCAN+rVV10 relaxation in a fixed cell, 3 runs (5 atoms): from 6 s (36 k-points, cell with vacuum, 2 steps) to 7 s (144 k-points, 3 steps) on 4 vCPUs (Intel Xeon), summing to 20 s.", "r²SCAN+rVV10 single point with band energies, 6 runs (5 atoms, 36 k-points, cell with vacuum): from 5 s (bands at 21 k-points) to 10 s (bands at 55 k-points) on 4 vCPUs (Intel Xeon), summing to 46 s.", "HSE06 single point with band energies, 2 runs (5 atoms): 5 s (25 k-points, bands at 6 k-points, cell with vacuum) and 21 s (50 k-points, bands at 3 k-points) on 16 vCPUs (Intel Xeon).", "r²SCAN+rVV10+SOC single point with band energies (5 atoms, 36 k-points, bands at 11 k-points, cell with vacuum): 10 s on 4 vCPUs (Intel Xeon).", "r²SCAN+rVV10+SOC single point with band energies (5 atoms, 36 k-points, with a search for the band edges over many further k-points, cell with vacuum): 7 s on 16 vCPUs (Intel Xeon).", "Together these used 25 vCPU-minutes."]}}